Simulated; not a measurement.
{"what": "The passage of one Ag atom through monolayer 1H-MoS₂ with one S vacancy in the upper face, at 4% biaxial tension.", "series": ["Metals through monolayer 1H-MoS₂ with one S vacancy in the upper face, at 4% biaxial tension (the metal changes)", "Ag through monolayer 1H-MoS₂ with one S vacancy in the upper face, under biaxial tension (the strain changes)"], "method": "Plane-wave PAW DFT in our DFT code, with a smooth cutoff about 450 eV, Gaussian smearing of 0.01 eV, a dipole correction and a search for lower electronic states at each minimum and top. Structures, and every value that names no other method, are from r²SCAN+rVV10 on Γ alone, at its own lattice constant. The values of HSE06+rVV10, rev-vdW-DF2, RPBE are single points at those structures, and not their own minima or saddles. HSE06's rVV10 has our DFT code's own fitted damping. RPBE has no dispersion. Each value under energies includes the change that r²SCAN+rVV10 gave on a Γ-centred 3×3 k-mesh. The periodic cell is neutral, with one guest, and the sheet free-standing, with no substrate, metal film or field. Energies are static, with no zero-point or thermal terms, and with collinear spin and no spin–orbit coupling.", "search": "The learned potential PET-MAD-S 1.6 proposed the structures: it dropped the atom on up to ten spots of each face (or of one, where they're alike) and put it at 16 random places in the sheet, all within 2.5 Å of the defect's middle, and relaxed 12 ways through, of which 3 had their minima relaxed in DFT. The minima and tops given here were then relaxed in r²SCAN+rVV10, with every atom free and the cell fixed, the tops by a climbing elastic band. The atom was also dropped into the widest channel in r²SCAN+rVV10 itself. The path is the lowest over all those hops, which may be joined through copies by symmetry. Hops that looked far lower than the highest weren't climbed. No path was tried on which the atom stays behind in place of one of the sheet's, so a lower route may exist.", "lab_check": "The barriers are unchecked, as we found no measured one for a metal's passage through a known opening. Against related measurements, mostly on supported sheets or bulk crystals, r²SCAN+rVV10 missed two of our marks. Taking a top under the free atom's energy plus 0.3 eV as passable, it gave 4 of 5 reported outcomes (3 of them inferred with DFT's help), but not the only one that was blocked, Au at bilayer silica. For K on graphene it gave a binding 46% (0.46 eV) stronger, and a height just over 7% lower, than those on graphite, against marks of 25% and 7%. It met our marks on 6 bond lengths in graphene's holes (1.2% off on average; 4 are EXAFS fits of N-doped carbon powders) and on adatoms' sites and magnetism (5 of 6 right, but not Co's site).", "known_errors": "The search can miss a lower path or minimum. A second one, with other random starts and twice the effort, moved 5 of 58 random cases' barriers by over 0.1 eV: one down by 0.4 eV (53%), and four up by 8 to 14%. Another learned potential led DFT to a barrier over 0.1 eV lower in 2 of 27 (by 4 to 5%), and to such a deeper minimum in 1 of 28 (by 7% of its binding). Cells about twice as large moved 10 barriers by 0.05 eV on average (1.5% of their mean, but 45% of the smallest), and their binding energies by up to 7%, though the cases that depend most on the k-mesh weren't among them. In 4 cases VASP, on the same structures, differed by up to 0.02 eV in the barrier (at most 8%) and up to 0.13 eV in the binding energy (29% of that one).", "definitions": "A minimum counts if the guest has pulled none of the sheet's atoms from its place and lies within 3.3 Å of the defect's axis, or else only where no other was found. A landing is the lowest such one that an atom dropped from that side relaxed into, which can lie within the sheet, or at which the proposed paths stopped at over 2.1 Å from the middle on that side, if the way from there has the same top. A barrier is the path's top over that landing, so it leaves out the energy to get away again afterwards. The binding energy is the free atom's and the empty sheet's, less that of the deepest minimum that counts, which needn't lie on the path. A height is over the sheet's middle plane, as that lies about the atom. The solid metal is fcc Ag.", "empty_sheet": {"cell": "Mo27S53", "unstrained_lattice_constant_A": 3.172, "faces_are_alike": false, "widest_straight_channel_radius_to_the_nuclei_A": 1.86, "cell_moment_muB": {"r²SCAN+rVV10": 0.0, "HSE06+rVV10": 0.0, "rev-vdW-DF2": 0.0, "RPBE": 0.0}, "highest_filled_and_lowest_empty_level_from_the_upper_vacuum_eV": {"r²SCAN+rVV10": [-5.86, -5.12], "HSE06+rVV10": [-6.14, -5.01]}, "about": "This is the lowest form that was found from starts near the plain cut. One whose atoms have hopped to other sites could be lower.", "largest_move_as_the_opening_relaxed_A": 0.09}, "free_atom_moment_muB": {"r²SCAN+rVV10": 1.0, "HSE06+rVV10": 1.0, "rev-vdW-DF2": 1.0, "RPBE": 1.0}, "outcome": "On the way from below the atom meets a trap, out of which it has to climb about 3.8 eV in r²SCAN+rVV10, more than the barrier from that side.", "energies": {"barrier_from_above_eV": {"r²SCAN+rVV10": 3.86, "HSE06+rVV10": 3.26, "rev-vdW-DF2": 4.1, "RPBE": 4.19}, "barrier_from_below_eV": {"r²SCAN+rVV10": 2.5, "HSE06+rVV10": 2.09, "rev-vdW-DF2": 2.58, "RPBE": 2.87}, "binding_energy_eV": {"r²SCAN+rVV10": 3.06, "HSE06+rVV10": 3.13, "rev-vdW-DF2": 2.65, "RPBE": 1.87}, "top_over_the_free_atom_eV": {"r²SCAN+rVV10": 0.8, "HSE06+rVV10": 0.13, "rev-vdW-DF2": 1.45, "RPBE": 2.32}, "deepest_minimum_over_the_solid_metal_eV": {"r²SCAN+rVV10": 0.1}, "top_over_the_solid_metal_eV": {"r²SCAN+rVV10": 3.96}, "deepest_minimum_over_an_adatom_on_the_perfect_sheet_eV": {"r²SCAN+rVV10": -1.94, "HSE06+rVV10": -1.94, "rev-vdW-DF2": -1.92, "RPBE": -1.78}, "top_over_an_adatom_on_the_perfect_sheet_eV": {"r²SCAN+rVV10": 1.92, "HSE06+rVV10": 1.32, "rev-vdW-DF2": 2.18, "RPBE": 2.41}}, "agreement": {"barrier_from_above": "The 4 functionals span 0.93 eV (24% of r²SCAN+rVV10's value), and agree on the sign.", "binding_energy": "The 4 functionals span 1.26 eV (41% of r²SCAN+rVV10's value), and agree on the sign.", "top_over_the_free_atom": "The 4 functionals span 2.19 eV (274% of r²SCAN+rVV10's value), and agree on the sign."}, "rates": {"about": "log₁₀ of the passages a second of an atom at the upper landing, by Arrhenius's law with an assumed, and not calculated, attempt frequency of 10¹³ per second. It leaves out getting away on the far side, and the atom's leaving by easier ways.", "at_100_C": {"r²SCAN+rVV10": -39.1, "HSE06+rVV10": -31.0, "rev-vdW-DF2": -42.4, "RPBE": -43.6, "spread_in_decades": 12.6}, "at_400_C": {"r²SCAN+rVV10": -15.9, "HSE06+rVV10": -11.4, "rev-vdW-DF2": -17.7, "RPBE": -18.4, "spread_in_decades": 7.0}}, "landing_from_above": {"height_A": 1.94, "nearest_neighbours_A": {"Mo": [2.79, 2.81, 2.82]}, "guest_hirshfeld_moment_muB": 0.06, "guest_bader_charge_e": 0.07, "largest_move_of_a_sheet_atom_A": 0.1, "cell_moment_muB": {"r²SCAN+rVV10": 1.0, "HSE06+rVV10": 1.0, "rev-vdW-DF2": 1.0, "RPBE": 1.0}, "highest_filled_and_lowest_empty_level_from_the_upper_vacuum_eV": {"r²SCAN+rVV10": [-5.4, -5.06], "HSE06+rVV10": [-5.83, -4.94]}}, "landing_from_below": {"height_A": -3.14, "nearest_neighbours_A": {"S": [2.53, 2.58, 2.6], "Mo": [3.1]}, "guest_hirshfeld_moment_muB": 0.01, "guest_bader_charge_e": 0.55, "largest_move_of_a_sheet_atom_A": 0.12, "cell_moment_muB": {"r²SCAN+rVV10": 1.0, "HSE06+rVV10": 1.0, "rev-vdW-DF2": 1.0, "RPBE": 1.0}, "highest_filled_and_lowest_empty_level_from_the_upper_vacuum_eV": {"r²SCAN+rVV10": [-5.73, -5.06], "HSE06+rVV10": [-6.22, -4.97]}}, "top_of_the_path": {"height_A": -1.7, "nearest_neighbours_A": {"S": [2.28, 2.38], "Mo": [2.72]}, "guest_hirshfeld_moment_muB": 0.01, "guest_bader_charge_e": 0.33, "sheet_bonds_opened": ["Mo–S from 2.39 to 4.65 Å"], "sheet_bonds_made": ["Mo–S from 4.13 to 2.57 Å", "Mo–S from 4.10 to 2.54 Å"], "largest_move_of_a_sheet_atom_A": 1.55, "cell_moment_muB": {"r²SCAN+rVV10": 1.0, "HSE06+rVV10": 1.0, "rev-vdW-DF2": 1.0, "RPBE": 1.0}, "highest_filled_and_lowest_empty_level_from_the_upper_vacuum_eV": {"r²SCAN+rVV10": [-5.68, -5.23], "HSE06+rVV10": [-5.99, -5.08]}, "energy_of_bending_the_sheet_alone_eV": 3.62}, "path": {"about": "From above to below, in r²SCAN+rVV10, without the finer mesh. Energies count from the landing from above, and the images' include the smearing's entropy.", "steps": [{"minimum_eV": 0.0, "height_A": 1.94, "nearest_neighbours_A": {"Mo": [2.79, 2.81, 2.82]}}, {"hop": "climbed", "top_eV": 3.82, "images_height_A": [1.94, 1.48, 0.84, -1.7, -2.74, -1.93, -1.94, -2.51, -3.14], "images_eV": [0.0, 2.4, 2.92, 3.82, 3.09, 2.49, 0.15, 2.17, 1.37], "images_cell_moment_muB": [1.0, 1.0, 1.0, 1.0, 1.0, 1.0, 1.0, 3.0, 1.0], "its_dips_relaxed": [{"minimum_eV": 0.0, "height_A": -1.99, "nearest_neighbours_A": {"Mo": [2.79, 2.81, 2.82]}}]}, {"minimum_eV": 1.37, "height_A": -3.14, "nearest_neighbours_A": {"S": [2.53, 2.58, 2.6], "Mo": [3.1]}}], "crosses_this_far_from_the_axis_A": 0.8, "higher_paths_tops_eV": [4.71]}, "structures": {"about": "Cartesian positions in Å, from r²SCAN+rVV10, of the guest and of 24 of the sheet's atoms about its way.", "cell": [[14.847, 8.572, 0.0], [-14.847, 8.572, 0.0], [0.0, 0.0, 17.0]], "empty": ["Mo 3.27 -1.89 -0.02", "Mo 1.63 0.94 -0.04", "S 3.23 0.00 1.50", "S 3.29 0.02 -1.54", "S -4.94 2.85 1.53", "S -4.95 2.86 -1.51", "Mo -1.63 0.94 -0.04", "S 0.00 0.00 -1.51", "Mo -3.30 3.80 0.00", "S -1.61 2.80 1.50", "S -1.66 2.84 -1.54", "Mo 0.00 3.77 -0.02", "S 1.61 2.80 1.50", "S 1.66 2.84 -1.54", "Mo -1.64 -4.75 0.00", "Mo -3.27 -1.89 -0.02", "S -1.62 -2.80 1.50", "S -1.62 -2.86 -1.54", "Mo 0.00 -1.89 -0.04", "S 1.62 -2.80 1.50", "S 1.62 -2.86 -1.54", "Mo -4.94 0.95 0.00", "S -3.23 0.00 1.50", "S -3.29 0.02 -1.54"], "landing_from_above": ["Ag -0.04 -0.02 1.96", "Mo 3.29 -1.90 -0.02", "Mo 1.67 0.96 -0.01", "S 3.26 -0.01 1.51", "S 3.30 0.02 -1.53", "S -4.95 2.86 1.51", "S -4.95 2.86 -1.52", "Mo -1.70 1.02 -0.07", "S -0.01 0.00 -1.47", "Mo -3.30 3.83 -0.01", "S -1.64 2.85 1.50", "S -1.67 2.89 -1.56", "Mo 0.00 3.80 -0.01", "S 1.62 2.83 1.51", "S 1.66 2.85 -1.53", "Mo -1.65 -4.76 0.00", "Mo -3.29 -1.90 0.00", "S -1.62 -2.83 1.50", "S -1.66 -2.87 -1.54", "Mo 0.04 -1.97 -0.06", "S 1.65 -2.85 1.50", "S 1.67 -2.89 -1.56", "Mo -4.95 0.95 0.00", "S -3.26 0.01 1.49", "S -3.32 -0.01 -1.54"], "landing_from_below": ["Ag -1.59 0.90 -3.17", "Mo 3.29 -1.90 -0.01", "Mo 1.70 0.98 -0.06", "S 3.25 -0.01 1.51", "S 3.33 0.00 -1.55", "S -4.94 2.86 1.51", "S -4.96 2.87 -1.51", "Mo -1.70 1.01 -0.07", "S 0.03 -0.02 -1.45", "Mo -3.31 3.83 -0.01", "S -1.62 2.84 1.48", "S -1.66 2.94 -1.57", "Mo 0.02 3.81 -0.02", "S 1.63 2.83 1.50", "S 1.67 2.88 -1.55", "Mo -1.65 -4.77 -0.01", "Mo -3.30 -1.93 -0.01", "S -1.62 -2.84 1.49", "S -1.67 -2.89 -1.55", "Mo 0.03 -1.99 -0.08", "S 1.64 -2.83 1.50", "S 1.68 -2.90 -1.56", "Mo -4.96 0.96 -0.01", "S -3.26 0.00 1.47", "S -3.37 -0.04 -1.56"], "top_of_the_path": ["Ag -1.44 0.41 -1.81", "Mo 3.43 -1.97 -0.06", "Mo 1.94 0.86 -0.25", "S 3.34 -0.07 1.45", "S 3.61 -0.09 -1.63", "S -4.78 2.76 1.51", "S -4.80 2.78 -1.41", "Mo -2.97 1.72 0.00", "S 0.71 -0.34 -1.95", "Mo -3.24 4.23 0.04", "S -1.66 3.07 1.53", "S -1.70 3.15 -1.55", "Mo 0.02 3.90 -0.01", "S 1.60 2.69 1.40", "S 1.64 2.89 -1.59", "Mo -1.63 -4.72 -0.05", "Mo -3.40 -1.99 -0.07", "S -1.51 -2.72 1.34", "S -1.68 -2.88 -1.64", "Mo 0.22 -2.05 -0.32", "S 1.70 -2.81 1.41", "S 1.88 -3.06 -1.66", "Mo -5.30 0.71 0.04", "S -3.49 -0.12 1.49", "S -3.74 -0.13 -1.62"]}, "run_times": ["relaxation with r²SCAN+rVV10 in our DFT code (3 atoms): 6 s on 8 vCPUs (AMD EPYC).", "starting structures, relaxed by the learned potential PET-MAD-S 1.6 (80 atoms): 50 s on 4 vCPUs (AMD EPYC).", "r²SCAN+rVV10 relaxations in our DFT code, with searches for lower electronic states, 24 runs (80 to 81 atoms): 116 to 615 s each on 16 vCPUs (AMD EPYC, AMD EPYC 9755, Intel Xeon).", "a search for resting places and paths, by the learned potential PET-MAD-S 1.6 (81 atoms): 1,114 s on 8 vCPUs (AMD EPYC).", "r²SCAN+rVV10 climbing elastic band in our DFT code, with a search for lower electronic states at its top, 3 runs (81 atoms): 2,280 to 3,499 s each on 16 vCPUs (AMD EPYC).", "single points in our DFT code, with searches for lower electronic states, by r²SCAN+rVV10, rev-vdW-DF2, RPBE, 5 runs (1 to 81 atoms): 30 to 3,002 s each on 16 vCPUs (AMD EPYC, Intel Xeon).", "HSE06+rVV10 single point in our DFT code, started from r²SCAN+rVV10's, with searches for lower electronic states, 3 runs (81 atoms): 2,621 to 3,240 s each on 16 vCPUs (Intel Xeon).", "single points in our DFT code, with searches for lower electronic states, by r²SCAN+rVV10 (80 atoms): 356 s on 16 vCPUs (Intel Xeon).", "HSE06+rVV10 single point in our DFT code, started from r²SCAN+rVV10's, with searches for lower electronic states (1 atoms): 14 s on one H100.", "HSE06+rVV10 single point in our DFT code, started from r²SCAN+rVV10's, with searches for lower electronic states (80 atoms): 89 s on one H200.", "r²SCAN+rVV10 relaxation of the solid metal in our DFT code (1 atoms): 7 s on 8 vCPUs (AMD EPYC)."]}